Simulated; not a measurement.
{"formula": "Na2Y3(TeO3)4Cl3", "space_group": "C2/c", "property": "refractive index and optical absorption", "method": {"name": "r²SCAN by independent particles, moved to HSE06's gap, without excitons, local fields, phonons or spin–orbit coupling", "program": "dft", "known_error": "In our tests on 54 crystals with direct gaps over 1.2 eV, it missed the refractive index measured below the gap by 3% on average, while Abbe numbers were about a quarter too high, and absorption near the edge was often only half the measured."}, "notes": ["If p, d or f levels of Te form a band edge, spin–orbit coupling mixes them, which can brighten a weak or forbidden transition, though not one that parity forbids, and can shrink the spread between polarisations.", "Coordinates of k are in the reciprocal axes of the conventional cell.", "The remaining notes are on the crystal's structure and ground state.", "The gap in r²SCAN is typically 20 to 30% too narrow, by our tests."], "values": {"refractive_index_at_long_wavelengths": 1.95, "electronic_permittivity": 3.82, "refractive_index_at_589_nm": 2.0, "refractive_index_at_589_nm_by_polarisation": {"nearly perpendicular to the bc plane": 1.96, "along b": 2.02, "at 7° from c": 2.03}, "birefringence_at_long_wavelengths": 0.06, "birefringence_at_589_nm": 0.066, "abbe_number": 28, "onset_of_direct_absorption_at_1_per_μm_eV": 4.77, "onset_above_band_gap_eV": 0.08, "onset_of_direct_absorption_at_10_per_μm_eV": 4.84, "direct_absorption_at_589_nm_per_μm": 0, "efficiency_of_an_ideal_solar_cell_0.5_μm_thick_by_direct_absorption_percent": 0.0}, "structure": {"cell": {"a": 23.866, "b": 5.535, "c": 16.63, "beta": 133.95}, "sites": [["Na", "8f", 0.1648, 0.2126, 0.0682], ["Y", "4e", 0, 0.7508, 0.25], ["Y", "8f", 0.001, 0.2505, 0.0852], ["Te", "8f", 0.133, 0.2022, 0.6972], ["Te", "8f", 0.1355, 0.3027, 0.404], ["Cl", "4c", 0.25, 0.25, 0], ["Cl", "8f", 0.2484, 0.2449, 0.6672], ["O", "8f", 0.067, 0.0778, 0.7117], ["O", "8f", 0.0689, 0.4448, 0.5909], ["O", "8f", 0.0708, 0.4263, 0.2574], ["O", "8f", 0.074, 0.0517, 0.3864], ["O", "8f", 0.0847, 0.0174, 0.0769], ["O", "8f", 0.0864, 0.4815, 0.9274]], "relaxed_in": "r²SCAN", "starting_structure": "a calculated one from the Materials Project"}, "ground_state": {"method": "r²SCAN", "program": "dft", "energy_above_hull_meV_per_atom": 0, "magnetic_order": "none"}, "notes_on_the_results": {"notes": ["Every transition is moved up by 0.74 eV, which makes the least direct gap 4.69 eV, as in HSE06. That is also its band gap.", "The transition across r²SCAN's least direct gap, at the zone-boundary point k = (0.5, 0.5, −0.5), is weak: its Kane energy 2|p|²/m is 0.05 eV, as a mean over polarisations. The first transition at that point whose mean Kane energy is 1 eV or more lies 0.12 eV higher.", "Some polarisation reaches 1 per μm at 4.76 eV, and at 4.90 eV all of them do, a spread of 0.14 eV. The first polarisation lies along b and the last at 16° from a, 90° apart.", "Up to 12 eV, the mean ε₂, smoothed by 0.1 eV, has peaks of 4.9 at 6.2 eV, 3.7 at 9.0 eV and 3.8 at 11.2 eV.", "The onsets share the error of HSE06's gap. In our tests on crystals other than halides to which it gave 4 to 6 eV, HSE06 missed 14 measured band gaps by 0.4 eV on average, nearly always too narrow, and 28 edges of absorption by as much, either way."]}, "run_times": {"this_property": ["HSE06 single point with band energies (48 atoms, 10 k-points, bands at 4 k-points): 50 s on 32 vCPUs (Intel Xeon).", "r²SCAN single point with independent-particle optics (48 atoms, 24 k-points, 398 bands, k·p interpolation between the k-points): 67 s on 16 vCPUs (AMD EPYC).", "r²SCAN single point with independent-particle optics (48 atoms, 24 k-points, 1 k-point for the optics, 118 empty bands): 34 s on 16 vCPUs (AMD EPYC).", "Together these used 54 vCPU-minutes."]}}